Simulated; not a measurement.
{"formula": "SmMgGa", "space_group": "P-62m", "property": "Bader charges", "method": {"name": "r²SCAN, with Bader's analysis of the density", "program": "our DFT code", "known_error": "In our tests on ten compounds of lanthanides with 4f in the core, our DFT code's charge on the lanthanide was 0.03 to 0.08 e higher than VASP's, and no other element's differed by more."}, "notes": ["Sites are numbered by element in the order of the structure's list, and are given only where an element's atoms differ by 0.05 e or more.", "A Bader charge is not an oxidation state: in a salt it's usually smaller, and in an alloy it also counts how the atoms share the space.", "Our own script averages the atoms' charges, and gives any maximum of the density on a bond between two like atoms of a non-metal or metalloid to those atoms.", "Electrons between the atoms, as in an electride, count as an atom's unless the density has a maximum there.", "The remaining notes are on the crystal's structure and ground state.", "Sm is calculated as trivalent, with its 4f electrons held in the core, so their moment and levels are left out. Its PAW file is pslibrary's, regenerated with an added f projector that was set by agreement with VASP."], "caution": "The crystal's structure or ground state is in some doubt; see the notes after the results.", "structure": {"cell": {"a": 7.37, "c": 4.483}, "sites": [["Sm", "3f", 0.4243, 0, 0], ["Mg", "3g", 0.7573, 0, 0.5], ["Ga", "1a", 0, 0, 0], ["Ga", "2d", "1/3", "2/3", 0.5]], "relaxed_in": "r²SCAN", "starting_structure": "a measured one from the Crystallography Open Database"}, "values": {"mean_charges_e": {"Sm": 1.3, "Mg": 1.34, "Ga": -2.64}, "charges_of_unlike_sites_e": {"Ga1": -3.0, "Ga2": -2.46}, "mean_basin_volumes_Å3": {"Sm": 22.1, "Mg": 8.5, "Ga": 39.7}}, "ground_state": {"method": "r²SCAN", "program": "our DFT code", "energy_above_hull_meV_per_atom": 0, "magnetic_order_without_4f_moments": "none"}, "notes_on_the_results": {"notes": ["The remaining notes are on the crystal's structure and ground state.", "Learned potentials relaxed some other structures of this formula and put them higher, and DFT didn't calculate them, so one may still be lower."]}, "run_times": {"this_property": ["Our DFT code, r²SCAN single point with Bader charges (9 atoms, 539 k-points): 46 s on 4 vCPUs (AMD EPYC)."]}}